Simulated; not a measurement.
{"formula": "Ga2O3", "crystal": "β-Ga2O3", "space_group": "C2/m", "property": "how much a point defect lowers the lattice thermal conductivity", "of": {"defect": "H on O's site", "site": "4i (0.4963, 0, 0.7561)", "charge": -1, "unpaired_electrons": 0, "masses_amu": {"H": 1.0, "O": 16.0}, "1e20_per_cm3_as_percent_of_the_atoms": 0.11}, "method": {"programs": "VASP 6.6.1, with our own scripts for the relaxations and force constants", "steps": ["The defect's spin and starting structure were taken from a separate search of ours in VASP, among several structures. By that search's energies in r²SCAN, set against HSE06's band edges, this is its stable charge for Fermi levels from 4.14 to 4.2 eV above the valence-band top, in a gap of 4.2 eV.", "The aim was to relax it in r²SCAN in supercells of 90 and 160 sites, and in HSE06 and PBEsol in 90, in a uniform background charge, and to take its force constants from moving the nearby atoms by ±0.02 Å, for its scattering of phonons. The runs have a cutoff of 420 eV and one k-point, away from Γ."], "sites_in_the_supercells": {"small": 90, "large": 160}}, "no_result": "Its force constants in r²SCAN, in the small supercell, leave one distortion unstable, but relaxing along that gained under 1 meV. So either its well is too flat for these force constants to resolve, or the single k-point has softened it, and no harmonic scattering rates can be given.", "structure": {"host": {"cell_in_Å": {"r²SCAN": {"a": 12.276, "b": 3.047, "c": 5.822, "β": 103.8}, "HSE06": {"a": 12.285, "b": 3.042, "c": 5.807, "β": 103.736}, "PBEsol": {"a": 12.273, "b": 3.049, "c": 5.811, "β": 103.733}}, "sites_in_r²SCAN": [["Ga", "4i", 0.0907, 0.0, 0.295], ["Ga", "4i", 0.3412, 0.0, 0.1853], ["O", "4i", 0.1647, 0.0, 0.6094], ["O", "4i", 0.1733, 0.0, 0.0629], ["O", "4i", 0.4963, 0.0, 0.7561]], "starting_structure": "a measured one from the Crystallography Open Database"}}, "notes": ["VASP prints its BRMIX warning once in a charged cell's first, rough run, since that starts from neutral atoms' density. That one is harmless."], "run_times": ["r²SCAN relaxation in VASP, 4 runs (90 atoms): 213 to 1,658 s each on 16 vCPUs (AMD EPYC).", "r²SCAN force constants in VASP, 9 runs (90 atoms): 1,596 to 2,188 s each on 16 vCPUs (AMD EPYC, Intel Xeon).", "the change in the force constants, and the supercell's stability: 2 s on 4 vCPUs (AMD EPYC)."]}